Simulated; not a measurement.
{"formula": "Ca2AuGa3", "space_group": "Cm", "property": "Mössbauer parameters", "of": {"nucleus": "197Au"}, "method": {"name": "r²SCAN", "program": "dft", "known_error": "Those of linear gold(I) were 11 to 38% too small, and those of square-planar gold(III) up to 1.9 mm/s off, most of all where the measured one is near zero."}, "notes": ["Spin–orbit coupling is left out, which can move the gradients at and beside Au. In our tests it moved some heavy elements' by next to nothing, and Bi's in Bi₂Se₃ by over half.", "The line was fitted to shifts from −1.47 to +2.45 mm/s, so one outside that range may be further off."], "caution": "The crystal's structure or ground state is in some doubt; see the notes after the results.", "values": {"sites": {"Au": {"isomer_shift_mm_per_s": null, "quadrupole_splitting_mm_per_s": 2.23, "Vzz_1e21_V_per_m2": 21.0, "asymmetry": 0.13, "Vzz_axis": "along c"}}}, "structure": {"cell": {"a": 10.614, "b": 4.441, "c": 7.262, "beta": 132.22}, "sites": [["Ca", "2a", 0, 0, 0], ["Ca", "2a", 0.0883, 0, 0.5947], ["Au", "2a", 0.3808, 0, 0.5918], ["Ga", "2a", 0.3835, 0, 0.1914], ["Ga", "2a", 0.7083, 0, 0.0204], ["Ga", "2a", 0.7084, 0, 0.4011]], "relaxed_in": "r²SCAN", "starting_structure": "a guess, made by putting other elements into another crystal's structure, and relaxing or resizing it with learned potentials"}, "ground_state": {"method": "r²SCAN", "program": "dft", "energy_above_hull_meV_per_atom": 5, "magnetic_order": "none"}, "notes_on_the_results": {"notes": ["The parameters are for atoms at rest. Velocities are for the γ ray of 77.3 keV. The splitting has the sign of eQVzz, for the ground level's tabulated quadrupole moment Q of +547 mb (Stone, IAEA, INDC(NDS)-0833, 2021).", "At Au the isomer shift comes out as +4.41 mm/s.", "By Löwdin's projections in the DFT code, Au's d orbitals hold 9.59 electrons, and dxy + dx²−y² − (dxz + dyz)/2 − dz² is −0.03, with z along the axis of Vzz. These counts move charge from anions to cations, so they compare only between sites with like neighbours, and to about 0.03 electron. A positive imbalance makes Vzz more positive, but uneven p orbitals, which aren't counted, often outweigh it.", "The isomer shift is against a source in Pt, from the density at the nucleus by a straight line that is fitted to the measured shifts of 12 sites. It misses those by nearly a fifth of their range, so the shift isn't given as a value.", "The remaining notes are on the crystal's structure and ground state.", "Learned potentials relaxed some other structures of this formula and put them higher, and DFT didn't calculate them, so one may still be lower."]}, "run_times": {"this_property": ["r²SCAN single point with electric field gradients (6 atoms, 3,456 k-points): 65 s on 16 vCPUs (Intel Xeon).", "r²SCAN single point with electric field gradients on a coarser k-mesh as a check (6 atoms, 1,440 k-points): 2.9 min on 4 vCPUs (Intel Xeon).", "r²SCAN single point (6 atoms, 768 k-points): 52 s on 4 vCPUs (AMD EPYC).", "Together these used 32 vCPU-minutes."]}}